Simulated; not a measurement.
{"formula": "Mg3Pt2Ag", "space_group": "P4/mmm", "property": "optical response and colour of a metal", "method": {"name": "r²SCAN", "program": "dft", "known_error": "In our tests on 21 metals, its reflectance near 633 nm missed the measured one by 4 percentage points in the median, but by 19 to 28 in copper, TiN and AuAl₂, and in an earlier test by 38 in VN."}, "notes": ["The spectrum is that of independent particles, without local fields or spin–orbit coupling. The free electrons' damping isn't calculated, but taken as 0.1 eV. The transitions between bands are smeared by 0.1 eV, and their lifetimes, which would smooth peaks and dips, are left out.", "A reflectance is a flat surface's at normal incidence, and the colour is that of its mirror reflection in daylight. They and ε are means over polarisations. The film is free-standing and has that mean ε, and the sunlight is AM1.5G. The sphere is far smaller than the wavelength, and a value for a range is a mean over photon energy. The dip is the lowest clear local minimum from 390 to 750 nm, and its place is only rough.", "The lowest plasmon is taken as the first energy at which ε₁ rises through zero with an ε₂ under 2, or under 5 if that zero is sharp. The strongest peak of energy loss can lie far higher. Over 8 eV ε₁ often grazes zero, so the plasmon can be many eV wide, and another zero could have counted. Its energy hasn't been tested against measurement."], "values": {"unscreened_plasma_energy_of_free_electrons_eV": 6.67, "least_unscreened_plasma_energy_over_polarisations_eV": 6.27, "polarisation_of_plasmon_and_onset": "along c", "lowest_plasmon_eV": 14.65, "interband_onset_eV": null, "reflectance_percent": {"450 nm": 64, "550 nm": 68, "633 nm": 74, "650 nm": 75}, "permittivity_at_633_nm": {"ε1": -15, "ε2": 11}, "dip_in_reflectance": {"wavelength_nm": 480, "reflectance_percent": 61}, "interband_ε2": {"0.5 eV": 84, "0.75 eV": 47, "1 eV": 31, "1.25 eV": 18, "1.5 eV": 17, "2 eV": 11, "3 eV": 7.3, "5 eV": 4.3}, "plasmonic_quality_−ε1/ε2_at_633_nm": 1.3, "colour_CIELAB": {"L*": 86, "a*": 3, "b*": 5, "C*": 6}, "sunlight_absorbed_by_an_opaque_piece_percent": 24, "daylight_through_a_10_nm_film_percent": 33, "width_of_hyperbolic_range_eV": 0.0, "absorption_of_a_small_sphere_in_water_um2_per_um3": {"400 to 700 nm": 20, "700 to 1350 nm": 3.2}, "mean_interband_ε2_from_800_to_2500_nm": 34}, "structure": {"cell": {"a": 3.031, "c": 10.663}, "sites": [["Mg", "1a", 0, 0, 0], ["Mg", "2g", 0, 0, 0.3148], ["Pt", "2h", 0.5, 0.5, 0.16], ["Ag", "1d", 0.5, 0.5, 0.5]], "relaxed_in": "r²SCAN", "starting_structure": "a calculated one from the Alexandria database"}, "ground_state": {"method": "r²SCAN", "program": "dft", "energy_above_hull_meV_per_atom": 17, "magnetic_order": "none"}, "notes_on_the_results": {"notes": ["The free electrons' plasma energy is 6.67 eV (6.3 across c and 7.4 along c). The plasmon is given for light polarised along c, where the crystal conducts best. That polarisation's ε₁ first rises through zero at 7.21 eV, but with an ε₂ of 2.2 that is too damped to count as a plasmon. With such a loss a zero counts only if its width is under a fifth of its energy, and this one's width is 4.26 eV. The lowest zero that is sharp, or has little loss, is the plasmon at 14.65 eV.", "For light polarised along c, the ε₂ of the transitions between bands is already over 1 at 0.3 eV, the lowest energy that is looked at, so no onset is given. A clear window, in which it stays under 1 just above the plasmon, is looked for only where the plasmon lies under 5 eV.", "At 633 nm, by axis, ε is −12 + 13i across c and −20 + 9.1i along c. Depending on the polarisation, it reflects 70% across c and 84% along c, a contrast of 14 points.", "The absorption of a small sphere of it in water has no strong, clear peak between 0.5 and 5 eV, but rises to 95 μm² per μm³ by 5 eV. The sphere's plasmon needs ε₁ near −3.5 and a small ε₂.", "From 7.21 eV to 7.51 eV, ε₁ is negative for one polarisation and positive for another. But to count as hyperbolic it has to be larger in size than ε₂ in both, and no such range is 0.05 eV wide. Within that stretch it comes nearest at 7.38 eV, where ε is −0.16 + 2.4i across c and 0.14 + 2.3i along c."]}, "run_times": {"this_property": ["r²SCAN single point with independent-particle optics (6 atoms, 588 k-points, 147-point k-mesh for the optics, 84 bands, k·p interpolation between the k-points): 64 s on 4 vCPUs (Intel Xeon)."]}}